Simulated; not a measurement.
{"formula": "Ac4Mg3Cd", "space_group": "P4/mmm", "property": "plasma frequency and Fermi velocity", "method": {"name": "r²SCAN", "program": "The DFT code and BoltzTraP2 26.3.1", "known_error": "In our tests on 28 metals, its plasma frequencies missed the measured ones by 13% in the median and were mostly too high, most of all in the magnets Fe and FeSn, at 1.7 and 2.6 times the measured."}, "notes": ["BoltzTraP2 interpolated the bands from 1224 irreducible k-points. The sums over the Fermi surface are at 300 K, without spin–orbit coupling. The plasma frequency is Drude's, unscreened. All electrons are taken to have one mean free path λ, which isn't calculated. Correlations that make electrons heavier are left out."], "structure": {"cell": {"a": 4.115, "c": 16.49}, "sites": [["Ac", "2g", 0, 0, 0.1268], ["Ac", "2g", 0, 0, 0.3778], ["Mg", "1c", 0.5, 0.5, 0], ["Mg", "2h", 0.5, 0.5, 0.2505], ["Cd", "1d", 0.5, 0.5, 0.5]], "relaxed_in": "r²SCAN", "starting_structure": "a calculated one from the Alexandria database"}, "values": {"plasma_frequency_eV": 3.23, "rms_fermi_velocity_1e5_m_per_s": 3.69, "resistivity_times_mean_free_path_1e-16_ohm_m2": 20.6, "lowest_plasma_frequency_eV": 3.11, "highest_plasma_frequency_eV": 3.29, "resistivity_times_mean_free_path_along_best_axis_1e-16_ohm_m2": 18.8, "resistivity_times_mean_free_path_along_worst_axis_1e-16_ohm_m2": 25.6}, "ground_state": {"method": "r²SCAN", "program": "dft", "energy_above_hull_meV_per_atom": 6, "magnetic_order": "none"}, "notes_on_the_results": {"notes": ["The plasma frequency is 3.29 eV in the ab plane and 3.11 along c, with a root mean square of 3.23. On their own k-mesh, these sums have 1.02 states per eV and atom at the Fermi level.", "The resistivity times λ is 18.8 × 10⁻¹⁶ Ω m² in the ab plane and 25.6 along c, with a harmonic mean of 20.6."]}, "run_times": {"this_property": ["r²SCAN single point with band energies (8 atoms, 196 k-points, bands at 40 k-points): 18 s on 4 vCPUs (AMD EPYC).", "r²SCAN single point with band energies, 8 runs (8 atoms, 196 k-points): from 19 s (bands at 320 k-points) to 2.8 min (bands at 1,224 k-points) on 16 vCPUs, summing to 7.2 min.", "BoltzTraP2, band interpolation and Boltzmann transport, 5 runs (8 atoms, 10 bands): from 4 s (40 irreducible k-points) to 13 s (1,224 irreducible k-points) on 4 vCPUs (AMD EPYC), summing to 32 s.", "Together these used 2.0 vCPU-hours."]}}